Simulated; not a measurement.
{"formula": "KOsO4", "space_group": "I4_1/a", "property": "magnetic ground state among collinear orders", "method": {"name": "r²SCAN", "program": "dft", "known_error": "On insulators without a U in our tests, it told rightly whether a magnet has a net moment or is an antiferromagnet in 124 of 135, missed measured ordered moments by 0.4 μB on average, and gave an order to 9 of 22 that really have none. Its competing phases and elements may have used any of our builds. Put on one zero, their energies agreed within 0.13 meV per atom in nine of ten, but about one magnetic run in fifty ended in another state."}, "notes": ["The moments are spins alone, and a site's is that within a sphere whose radius is about 0.4 of its atom's shortest bond.", "The values with spin–orbit coupling rest on a further run, with no atom moved and the spins started along c. All the others leave it out."], "caution": "Some of these results are doubtful; see the notes after them.", "values": {"magnetic_order": "antiferromagnetic", "kind_of_order_is_decided_in_this_method": true, "net_moment_μB_per_formula_unit": 0.0, "site_moments_μB": {"Os": [0.3, -0.3], "O": [0.09, -0.09]}, "with_spin_orbit": {"sizes_of_spin_moments_μB": {"Os": 0.29}}, "without_it_on_the_same_k_points": {"sizes_of_spin_moments_μB": {"Os": 0.3}}, "list_of_orders": [{"order": "the ground state's order (spins opposed in all of the Os–Os pairs at 4.23 Å and none at 5.72 Å)", "energy_meV_per_magnetic_atom": -13.6}, {"order": "spins opposed in 3/4 of the Os–Os pairs at 4.23 Å and half at 5.72 Å", "energy_meV_per_magnetic_atom": -10.6}, {"order": "spins opposed in half of the Os–Os pairs at 4.23 Å and all at 5.72 Å", "energy_meV_per_magnetic_atom": -7.2}, {"order": "spins opposed in half of the Os–Os pairs at 4.23 Å and none at 5.72 Å", "energy_meV_per_magnetic_atom": -7.0}, {"order": "parallel spins", "energy_meV_per_magnetic_atom": 0}]}, "structure": {"origin_choice": 2, "cell": {"a": 5.718, "c": 12.458}, "sites": [["K", "4a", 0, 0.25, 0.125], ["Os", "4b", 0, 0.25, 0.625], ["O", "16f", 0.1315, 0.0244, 0.697]], "relaxed_in": "r²SCAN", "starting_structure": "a calculated one, made by putting other elements into a structure from the Materials Project or the Crystallography Open Database and relaxing it with the learned potential PET-OMat"}, "ground_state": {"method": "r²SCAN", "program": "dft", "energy_above_hull_meV_per_atom": 0}, "notes_on_the_results": {"notes": ["By their coarse meshes of k-points, the list's energies can be several meV off.", "Spins are opposed in all of the Os–Os pairs at 4.23 Å and in none at 5.72 Å. The spins form alternating (001) layers, 3.1 Å apart.", "This is the lowest state found from seven collinear starts. The list's distances and energies, per Os, are from rougher runs with fewer k-points, on the structure relaxed from parallel spins. With the full k-points, and relaxed only where that promised a gain, this state lies 13.6 meV per Os below parallel spins. Relaxing this order promised next to no gain, so its structure is the one to which the parallel start relaxed. The list leaves out further states, from −4.0 up.", "Where a spin is spread over several atoms, as here, the gap in r²SCAN was typically about half of HSE06's in our tests."]}}